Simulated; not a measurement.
{"formula": "Cs6SrBr8", "space_group": "R-3", "property": "effective masses", "method": {"name": "r²SCAN+rVV10 without spin–orbit coupling or phonons, as the bare bands' conductivity masses, averaged over each edge's carriers at 300 K", "program": "The DFT code and BoltzTraP2 26.3.1", "known_error": "We have no test on bands as narrow as its holes', whose masses depend strongly on the functional, and whose real carriers often hop as small polarons, while in our tests the electrons' masses of 12 semiconductors were 8% off HSE06's."}, "notes": ["A carrier's mass is the harmonic mean over directions.", "The distance to the next band is the least at one k-point, among the states within 0.1 eV of the edge.", "Spin–orbit coupling splits a degenerate valence top, and can make the holes' density-of-states mass lighter.", "Coordinates of k are in the reciprocal axes of the conventional cell.", "The remaining notes are on the crystal's structure and ground state.", "The gap of a halide in r²SCAN+rVV10 is typically 25 to 35% too narrow, by our tests."], "caution": "Some of these results are doubtful; see the notes after them.", "structure": {"cell": {"a": 10.385, "c": 20.819}, "sites": [["Cs", "18f", 0.0168, 0.409, 0.9181], ["Sr", "3a", 0, 0, 0], ["Br", "6c", 0, 0, 0.344], ["Br", "18f", 0.0079, 0.247, 0.0817]], "relaxed_in": "r²SCAN+rVV10", "starting_structure": "a calculated one from the Alexandria database"}, "values": {"electron_mass_mₑ": 0.42, "electron_masses_by_direction_mₑ": {"in the ab plane": 0.42, "along c": 0.41}, "electron_density_of_states_mass_mₑ": 0.41, "effective_density_of_conduction_states_at_300_K_per_cm3": 6.5e+18, "conduction_bottom_at": "Γ", "distance_to_the_next_conduction_band_eV": 0.98, "hole_mass_mₑ": 8.5, "hole_masses_by_direction_mₑ": {"in the ab plane": 6.1, "along c": 36}, "hole_density_of_states_mass_mₑ": 11, "effective_density_of_valence_states_at_300_K_per_cm3": 9.2e+20, "valence_top_at": "zone-boundary point k = (0, 0, 1.5)", "distance_to_the_next_valence_band_eV": 0.0}, "ground_state": {"method": "r²SCAN+rVV10", "program": "dft", "energy_above_hull_meV_per_atom": 35, "magnetic_order": "none"}, "notes_on_the_results": {"notes": ["Two bands meet at the valence top, to within 5 meV.", "A check of the slopes at some points suggests that the interpolation makes the holes about 10% too heavy."]}, "run_times": {"this_property": ["r²SCAN+rVV10 single point with band energies, 6 runs (15 atoms, 3×3×3 k-mesh): from 13 s (bands at 16 k-points) to 48 s (bands at 320 k-points) on 16 vCPUs, summing to 2.4 min.", "BoltzTraP2, band interpolation and Boltzmann transport (15 atoms, 10 bands, 352 irreducible k-points): 8 s on 4 vCPUs (AMD EPYC).", "Together these used 38 vCPU-minutes."]}}